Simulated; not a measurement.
{"formula": "Na2SrMnBr8", "space_group": "P2/m", "property": "magnetocrystalline anisotropy and orbital moments", "method": {"name": "r²SCAN with spin–orbit coupling, in the projected form, by second variation", "program": "dft", "known_error": "On insulators with first-row d³ or high-spin d⁵ ions in our tests, it missed the measured anisotropy by up to 0.35 meV per magnetic atom. On eight of those in the DFT code, second variation missed by up to 0.13 meV, which was half of that crystal's measured value, and gave the wrong sign for one with a tiny anisotropy. r²SCAN has no unique form for spins that can tilt. On 60 random magnets with small cells, in the DFT code but with older PAW data and coarser k-meshes, the spin–orbit part in its multicollinear form, which we trust less, differed from the projected form's by a median of 21%, and had the other sign for 6. In the projected form, second variation came within 10% of self-consistent runs for 56 of the 58 of those that had both."}, "notes": ["These values belong to the calculated collinear order, which may well not be the real one, and another order would have others.", "None of the insulators with first-row d³ or high-spin d⁵ ions that we set against measurement had a measured anisotropy over 0.3 meV per magnetic atom. Where the calculated one was larger, PBE and r²SCAN have differed by as much as a factor of two or three.", "The anisotropy is for 0 K, and includes the dipolar energy. We haven't tested the orbital moments against measurements.", "An element's sites are numbered as they come in the structure.", "The remaining notes are on the crystal's structure and ground state.", "In our tests on five chlorides and bromides, the gap in r²SCAN with a U was up to 1.5 eV too narrow.", "r²SCAN+U+rVV10 can choose the wrong magnetic order, or give one to a crystal that really has none."], "caution": "Some of these results are doubtful; see the notes after them.", "values": {"anisotropy_constant_MJ_per_m3": 0.15, "anisotropy_energy_meV_per_magnetic_atom": 0.32, "easy_axis": "b", "hard_axis": "[1 0 −0.45]", "direction_is_clear_of_the_known_error": false, "spin_magnetisation_T": 0.1, "orbital_moments_μB": {"spins along b": {"Mn": 0.048, "Br1": 0.007, "Br2": 0.021, "Br3": 0.012}, "spins along [0.82 0 1]": {"Mn": 0.044, "Br1": 0.007, "Br2": 0.019, "Br3": 0.01}}}, "structure": {"cell": {"a": 6.164, "b": 8.56, "c": 7.05, "beta": 108.24}, "sites": [["Na", "2i", 0, 0.2505, 0], ["Sr", "1c", 0, 0, 0.5], ["Mn", "1f", 0, 0.5, 0.5], ["Br", "2m", 0.2847, 0, 0.2182], ["Br", "2n", 0.2322, 0.5, 0.2736], ["Br", "4o", 0.2551, 0.293, 0.7122]], "relaxed_in": "r²SCAN+U+rVV10 (U = 1.7 eV on Mn)", "starting_structure": "a calculated one from the Alexandria database"}, "ground_state": {"method": "r²SCAN+U+rVV10", "program": "dft", "energy_above_hull_meV_per_atom": 109, "magnetic_order": "ferromagnetic", "kind_of_order_is_decided_in_this_method": false}, "notes_on_the_results": {"notes": ["Spin–orbit coupling is added to the collinear state by second variation. In r²SCAN the spin moments within atomic spheres are Mn 3.33, Br1 −0.04, Br2 −0.04, Br3 −0.07 μB. This calculation leaves out the U, so its moments and gap differ from the ground state's. Without spin–orbit coupling, and on a rough k-mesh, the gap is about 0.4 eV.", "The easiest direction comes out as b. Spins along [0.82 0 1] cost 0.321 meV per magnetic atom more, and along [1 0 −0.45], the hardest, 0.659. The barrier between the first two is K = 0.145 MJ/m³. In our tests on insulators semilocal functionals have missed by as much as this K, so which direction is easiest is in some doubt.", "In meV per magnetic atom, the energy along [0.82 0 1] less that along b is made of +0.324 from spin–orbit coupling in second variation and −0.004 from the dipolar fields between the atoms (without a sample's shape). Half the change in each element's spin–orbit energy is Na +0.000, Sr −0.001, Mn −0.028, Br +0.340. That splits what two elements cause together equally between them, and would add up to the first part if second order were exact.", "Orbital moments are means over a site's atoms, projected on orthogonalised (Löwdin) atomic orbitals, in second variation, and positive where parallel to the atom's spin.", "The anisotropy field 2|K|/M would be 3.69 T and the hardness 4.32, but no field, magnetic hardness or energy product is given as a value where μ₀M is under 0.2 T.", "The dipolar part is summed over the spin density of the run without spin–orbit coupling. It leaves out each atom's field on itself, taking an atom to be all the points that lie nearest to it. With touching spheres as the atoms, it would be −0.003 meV per magnetic atom, in place of −0.004.", "In its projected form, r²SCAN sees the spin density only along the direction that is being tested, so a tilt of the spins away from that direction has no exchange field.", "The finest k-mesh has 384 points, with a smearing of 0.05 eV. The directions are compared by their free energies at that smearing. The PAW data and the cutoff, of 528 eV, are the defaults of the DFT code.", "The remaining notes are on the crystal's structure and ground state.", "The magnetic order is undecided, since the lowest states are too close to rank with confidence.", "The gap depends on the order: in r²SCAN+U+rVV10 and on the same k-points, another state, with opposed spins and no net moment, has a gap that is 0.12 eV wider."]}, "run_times": {"this_property": ["r²SCAN single point (12 atoms, 48 k-points, spin-polarised): 48 s on 4 vCPUs (Intel Xeon).", "NumPy and SciPy, dipolar sum over the spin density: 20 s on 4 vCPUs (Intel Xeon).", "r²SCAN single point with force-theorem magnetic anisotropy, continued from the converged state, 2 runs (12 atoms, 48 k-points, spin-polarised): 98 s and 5.4 min (384-point k-mesh for the non-self-consistent bands) on 4 vCPUs (Intel Xeon).", "Together these used 33 vCPU-minutes."]}}